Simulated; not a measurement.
{"formula": "RbPb2Br5", "space_group": "I4/mcm", "property": "an insulator's quasiparticle gap, as photoemission measures it", "method": {"name": "G₀W₀, starting from the crystal as relaxed in r²SCAN+rVV10", "program": "dft", "settings": {"start": "HSE06"}, "as_run": ["G₀W₀ from HSE06, by the DFT code, on the structure that r²SCAN+rVV10 relaxed in the DFT code, with the screening's full dependence on frequency and without spin–orbit coupling or phonons."], "by_quantity": ["band gap, least direct gap: G₀W₀ from HSE06"], "in_general": "One step of many-body perturbation theory corrects a starting functional's band edges for screened exchange and correlation. Excitons, phonons and spin–orbit coupling, which usually lower absorption edges, are left out. Started from r²SCAN it averaged 0.1 eV above 24 simple solids' measured gaps, and started from HSE06 0.3, scattering by 0.2. From r²SCAN, shallow filled d levels left gaps too narrow, by 1.4 eV in CuCl and 0.5 in ZnO, probably partly because our basis is incomplete. The DFT code calculates the quasiparticle levels. Our own scripts extrapolate them in plane waves and k-points, interpolate the corrections onto the crystal's denser bands, and for heavy atoms may estimate spin–orbit coupling from its effect in r²SCAN."}, "notes": ["G₀W₀ from HSE06, by the DFT code, on the structure that r²SCAN+rVV10 relaxed in the DFT code, with the screening's full dependence on frequency and without spin–orbit coupling or phonons."], "values": {"band_gap_by_G₀W₀_from_HSE06_in_eV": 4.92, "least_direct_gap_by_G₀W₀_from_HSE06_in_eV": 5.06, "excess_of_the_least_direct_gap_over_the_band_gap_by_G₀W₀_from_HSE06_in_eV": 0.15}, "structure": {"cell": {"a": 8.394, "c": 14.41}, "sites": [["Rb", "4a", 0, 0, 0.25], ["Pb", "8h", 0.1633, 0.6633, 0], ["Br", "4c", 0, 0, 0], ["Br", "16l", 0.1549, 0.6549, 0.3629]], "relaxed_in": "r²SCAN+rVV10", "starting_structure": "a measured one from the Crystallography Open Database"}, "notes_on_the_results": {"notes": ["Band gap by G₀W₀: 4.92 eV, indirect, from a point near k = (0.56, 0, 0.03) to the zone-boundary point k = (0, 0, 1). The least direct gap is 5.06 eV, at the zone-boundary point k = (0, 0, 1). Here k is in the reciprocal axes of the conventional cell.", "In HSE06, G₀W₀'s two edge states lie 3.82 eV apart. With bare exact exchange in place of HSE06's exchange and correlation they would lie 9.6 eV apart, so screening takes back 4.7 eV. The quasiparticles' weights Z are 0.80 at the top and 0.83 at the bottom.", "Convergence: 16 k-points, with the screening and the empty bands cut off at 100 eV, give an unconverged 4.61 eV. Extrapolating the mesh, from 8 and 16 points, changes that by −0.03 eV. Extrapolating the basis, by runs with harder PAW files and cutoffs of up to 260 eV on a coarser mesh, from r²SCAN, and by a remainder that is fitted to higher cutoffs in small cells, changes it by +0.33 eV. The numerical error is about ±0.08 eV, mostly from the basis.", "Spin–orbit coupling narrows r²SCAN's gap by 0.61 eV."], "on_the_method": {"caveats": ["The numerical error is about ±0.08 eV, mostly from the basis."], "uncertainty_of_the_calculation": {"band gap": "0.08 eV"}}}, "run_times": {"this_calculation": ["G₀W₀@HSE06 quasiparticle energies with their ground state, 2 runs (16 atoms, 1,225 bands, 100 eV screening cutoff): 49 s (2×2×2 k-mesh) and 86 s (16 k-points) on 16 vCPUs (Intel Xeon).", "G₀W₀@r²SCAN quasiparticle energies with their ground state, 2 runs (16 atoms, 1 k-point): 15 s (1,225 bands, 100 eV screening cutoff) and 30 s (1,378 bands, 105 eV screening cutoff) on 4 vCPUs (AMD EPYC).", "G₀W₀@r²SCAN quasiparticle energies with their ground state (16 atoms, 1 k-point, 2,581 bands, 165 eV screening cutoff): 28 s on 16 vCPUs (Intel Xeon).", "G₀W₀@r²SCAN quasiparticle energies with their ground state (16 atoms, 1 k-point, 4,970 bands, 260 eV screening cutoff): 60 s on 60 vCPUs (AMD EPYC).", "r²SCAN+rVV10 single point with band energies (16 atoms, 16 k-points, bands at 2 k-points): 9 s on 4 vCPUs (Intel Xeon).", "r²SCAN single point, 2 runs (16 atoms): 7 s (16 k-points) and 13 s (75 k-points) on 4 vCPUs (AMD EPYC).", "r²SCAN single point with band energies, 2 runs (16 atoms, 16 k-points): 7 s (bands at 31 k-points) and 9 s (bands at 38 k-points) on 16 vCPUs (AMD EPYC).", "r²SCAN single point with band energies, 2 runs (16 atoms, 16 k-points): 7 s (bands at 2 k-points) and 17 s (bands at 26 k-points) on 4 vCPUs.", "r²SCAN+SOC single point with band energies (16 atoms, 16 k-points, with a search for the band edges over many further k-points): 23 s on 16 vCPUs (AMD EPYC).", "Together these used 2.0 vCPU-hours."]}}